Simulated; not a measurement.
{"formula": "La2GeTe", "space_group": "R3m", "property": "spin–orbit splittings at the band edges", "method": {"name": "r²SCAN with spin–orbit coupling", "program": "dft", "known_error": "In our tests on 11 semiconductors with no atom heavier than tellurium, r²SCAN's split-off energies were typically 5% under the measured ones (in Carrier and Wei, arXiv:cond-mat/0403409), while its gaps are usually too narrow, and its spin splittings have had only one test against measurement (Sakano et al., arXiv:1205.3005)."}, "notes": ["The bands, and so the gap, were made self-consistent with spin–orbit coupling, with no atom moved.", "Coordinates of k are in the reciprocal axes of the conventional cell."], "caution": "The crystal's structure or ground state is in some doubt; see the notes after the results.", "values": {"r²SCAN_gap_without_the_coupling_eV": 0.18, "r²SCAN_gap_with_the_coupling_eV": 0.16, "valence_top_at": "near k = (0, 0.5, 1)", "conduction_bottom_at": "near k = (0, 0.5, 1)", "valence_spin_splitting_meV": 6, "valence_spin_splitting_coefficient_α_eV_Å": 0.6, "conduction_spin_splitting_meV": 5, "conduction_spin_splitting_coefficient_α_eV_Å": 0.54}, "structure": {"cell": {"a": 4.426, "c": 23.255}, "sites": [["La", "3a", 0, 0, 0], ["La", "3a", 0, 0, 0.1876], ["Ge", "3a", 0, 0, 0.593], ["Te", "3a", 0, 0, 0.7618]], "relaxed_in": "r²SCAN+rVV10", "starting_structure": "a calculated one from the Alexandria database"}, "ground_state": {"method": "r²SCAN+rVV10", "program": "dft", "energy_above_hull_meV_per_atom": 70, "magnetic_order": "none"}, "notes_on_the_results": {"notes": ["Without the coupling, neither edge is a threefold level that lies clear of the other bands, so no split-off energy is given.", "Spins at the valence edge: the band's two branches lie 5.9 meV apart. The edge lies 0.006 Å⁻¹ from the zone-boundary point k = (0, 0.5, 1), where time reversal makes them meet, and 1.6 meV higher than the band there. Near that point they part by 2αk, with a linear coefficient α of 0.60 eV Å along [1 0 0], 0.09 roughly along [1 3 −1], and next to nothing at right angles to both. The spins keep mostly to one axis, roughly along [1 2 0]. Their component along it makes up 98% of their squared length, with each direction of k weighted by its splitting squared. The points that are equivalent to it, or nearly, have other axes, and over them all the share is 41%. Rashba's pattern makes up 38% of the spins' squared length, with the same weights.", "Spins at the conduction edge: the band's two branches lie 5.3 meV apart. The edge lies 0.006 Å⁻¹ from the zone-boundary point k = (0, 0.5, 1), where time reversal makes them meet, and 1.2 meV lower than the band there. Near that point they part by 2αk, with a linear coefficient α of 0.54 eV Å along [1 0 0] and 0.06 across it. The spins keep mostly to one axis, roughly along [2 3 −1]. Their component along it makes up 99% of their squared length, with each direction of k weighted by its splitting squared. The points that are equivalent to it, or nearly, have other axes, and over them all the share is 59%. Rashba's pattern makes up 61% of the spins' squared length, with the same weights.", "The remaining notes are on the crystal's structure and ground state.", "The crystal lies 70 meV per atom above another structure of this formula, one from Alexandria in space group R-3m.", "In r²SCAN+rVV10, a gap as narrow as this crystal's is often half the real one, or less."]}, "run_times": {"this_property": ["r²SCAN single point, 2 runs (4 atoms): 8 s (75 k-points) and 20 s (338 k-points) on 4 vCPUs (Intel Xeon).", "r²SCAN single point with band energies, 2 runs (4 atoms, 196 k-points): 9 s (bands at 5 k-points) and 28 s (bands at 99 k-points) on 4 vCPUs (Intel Xeon).", "r²SCAN+SOC single point with band energies (4 atoms, 108 k-points, with a search for the band edges over many further k-points): 11 s on 16 vCPUs (Intel Xeon).", "Together these used 7.3 vCPU-minutes."]}}